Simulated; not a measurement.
{"formula": "CaZrS3", "space_group": "Pnma", "property": "lattice thermal conductivity", "of": {"temperature_K": 600}, "method": {"name": "the phonons' Boltzmann equation with three-phonon, four-phonon and isotope scattering, and wave-like tunnelling between branches, on forces from r²SCAN", "program": "The DFT code, phono3py 4.13 and FourPhonon 1.3, with our own scripts for the force constants", "known_error": "In our test of r²SCAN near 300 K on 7 crystals with such strongly damped phonons, it was typically a factor of 1.4 from the measured value, and mostly too low."}, "notes": ["The crystal is taken as perfectly ordered, and any mixing of its elements on one kind of site, as in a solid solution, would usually lower the conductivity, and greatly if their masses differ widely.", "The conductivity is a mean over directions, for the perfect lattice as it is at 0 K, whether or not that survives to this temperature.", "The force constants were fitted to the forces in 70 randomly displaced supercells, with Born charges found by perturbation theory with r²SCAN.", "The strongest bonds set the cubic forces' share, which says little of a loosely held atom.", "The carriers' medians are weighted by the heat that each mode carries, and that of the free path needn't be the product of the other two. These medians follow whichever modes still carry the heat, so more scattering can raise them.", "Branches are counted from the lowest at each wavevector.", "The phonons' mesh has 315 wavevectors, and a listed mode's share of the heat is that of all its equivalent wavevectors together. The modes nearest Γ also stand for the longer waves that the mesh misses, so their shares, and those of the lowest frequencies, depend on the mesh.", "Tunnelling between branches is in the conductivity, and is left out of the shares of the heat and of the medians.", "An element's sites are numbered in the order in which the structure lists them.", "Wavevectors q are in the reciprocal axes of the conventional cell.", "The remaining notes are on the crystal's structure and ground state.", "A crystal with this formula and space group has been made, but this one began from another, predicted structure, and needn't have the same arrangement of atoms.", "The gap in r²SCAN is typically 20 to 30% too narrow, by our tests."], "caution": "Some of these results are doubtful; see the notes after them.", "values": {"conductivity_W_per_m_K": 1.4, "conductivity_by_axis_W_per_m_K": {"a": 1.4, "b": 1.9, "c": 0.97}, "isotopically_pure_conductivity_W_per_m_K": 1.4, "conductivity_in_100_nm_grains_W_per_m_K": 1.3, "conductivity_by_axis_within_one_100_nm_grain_W_per_m_K": {"a": 1.2, "b": 1.7, "c": 0.86}, "frequency_below_which_heat_is_carried_in_100_nm_grains_cm-1": {"50%": 68, "90%": 202}, "percent_of_heat_by_the_lowest_three_branches_in_100_nm_grains": 45, "lattice_thermal_diffusivity_mm2_per_s": 0.74, "isochoric_heat_capacity_MJ_per_m3_K": 1.94, "heat_carriers": {"median_free_path_nm": 6.5, "median_speed_km_per_s": 2.7, "median_lifetime_ps": 2.3, "percent_of_heat_capacity_that_carries_half_the_heat": 1.1}, "frequency_below_which_heat_is_carried_cm-1": {"50%": 61, "90%": 189}, "percent_of_heat_by_frequency_cm-1": {"0 to 50": 39, "50 to 100": 32, "100 to 150": 14, "150 to 200": 5, "200 to 250": 4, "250 to 300": 3, "over 300": 2}, "percent_of_heat_by_branch": {"1": 15, "2": 20, "3": 15, "4": 6, "5": 8, "6": 2, "7 to 60": 33}, "modes_that_carry_the_most_heat": [{"branch": 3, "at": "q = (0, 1/15, 0)", "equivalent_wavevectors": 2, "frequency_cm-1": 35, "speed_km_per_s": 6.0, "lifetime_ps": 13, "percent_of_heat": 4.2}, {"branch": 2, "at": "q = (1/7, 1/15, 1/3)", "equivalent_wavevectors": 8, "frequency_cm-1": 37, "speed_km_per_s": 3.2, "lifetime_ps": 7.0, "percent_of_heat": 2.5}, {"branch": 2, "at": "q = (0, 0, 1/3)", "equivalent_wavevectors": 2, "frequency_cm-1": 23, "speed_km_per_s": 3.0, "lifetime_ps": 19, "percent_of_heat": 2.4}, {"branch": 5, "at": "q = (1/7, 1/15, 1/3)", "equivalent_wavevectors": 8, "frequency_cm-1": 63, "speed_km_per_s": 4.8, "lifetime_ps": 2.7, "percent_of_heat": 2.2}, {"branch": 5, "at": "q = (1/7, 0, 1/3)", "equivalent_wavevectors": 4, "frequency_cm-1": 54, "speed_km_per_s": 5.1, "lifetime_ps": 3.9, "percent_of_heat": 2.1}, {"branch": 2, "at": "q = (0, 1/15, 0)", "equivalent_wavevectors": 2, "frequency_cm-1": 22, "speed_km_per_s": 3.8, "lifetime_ps": 16, "percent_of_heat": 2.1}, {"branch": 3, "at": "q = (1/7, 0, 0)", "equivalent_wavevectors": 2, "frequency_cm-1": 35, "speed_km_per_s": 5.1, "lifetime_ps": 7.0, "percent_of_heat": 2.0}, {"branch": 1, "at": "q = (1/7, 0, 0)", "equivalent_wavevectors": 2, "frequency_cm-1": 21, "speed_km_per_s": 3.1, "lifetime_ps": 19, "percent_of_heat": 2.0}], "heat_capacity_weighted_anharmonic_linewidth_percent_of_frequency": 4.7, "cubic_forces_at_classical_thermal_displacements_percent_of_harmonic": 24, "four_phonon_percent_of_heat_carrying_phonons_scattering": 14, "tunnelling_percent_of_conductivity": 27}, "structure": {"cell": {"a": 7.172, "b": 3.853, "c": 15.087}, "sites": [["Ca", "4c", 0.1246, 0.25, 0.2066], ["Zr", "4c", 0.2582, 0.25, 0.9553], ["S", "4c", 0.0147, 0.25, 0.4074], ["S", "4c", 0.1686, 0.25, 0.7924], ["S", "4c", 0.3747, 0.25, 0.556]], "relaxed_in": "r²SCAN", "starting_structure": "a calculated one from the Alexandria database"}, "ground_state": {"method": "r²SCAN", "program": "dft", "energy_above_hull_meV_per_atom": 41, "magnetic_order": "none"}, "notes_on_the_results": {"notes": ["The conductivity would be 13% higher without four-phonon scattering, and 1% lower in the relaxation-time approximation.", "Our own correction for the longest sound waves, which phono3py's mesh samples poorly, gives 10% of the conductivity.", "The grains' walls are taken to scatter every phonon. The conductivity in grains includes 0.38 W/(m K) of tunnelling, which was calculated again with the walls' scattering added to the modes' widths. The values by axis within one grain include tunnelling.", "Tunnelling isn't calculated again for the mean values without four-phonon scattering and with one isotope of each element, but is held at 0.38 W/(m K).", "By the fitted force constants, the lowest optical mode at Γ is 50 cm⁻¹, moving the atoms mostly along b, with 63% of its kinetic energy on Zr and 36% on S (22% on S3 and 15% on S1); and the lowest mode of the waves that double the cell, at q = (0, 0, 1/2), is 32 cm⁻¹, moving the atoms mostly along b, with 46% of its kinetic energy on Zr, 40% on S (16% on S3 and 14% on S1) and 14% on Ca. Under 40 cm⁻¹ the fit can be off by tens of cm⁻¹, and can hide a weak instability. A mode can be low because its atoms are heavy, so these shares needn't show which atom is held most loosely.", "At 600 K its phonons are strongly damped. Heat then also shifts their frequencies, which is left out, and can change the value by a third or more.", "A separate calculation of its harmonic spectrum, by frozen waves, found no imaginary mode at its own wavevectors.", "The remaining notes are on the crystal's structure and ground state.", "Another structure of this formula, one from the Materials Project in space group Pnma too but with its atoms arranged differently, lies 13 meV per atom below the crystal."]}, "run_times": {"this_property": ["Drawing of randomly displaced supercells: 2 s on 4 vCPUs (Intel Xeon).", "r²SCAN single point, 74 runs: from 5 s (60 atoms, 4 k-points) to 94 s (100 atoms, 12 k-points) on 16 vCPUs, summing to 27 min.", "r²SCAN DFPT permittivity and Born charges with their ground state (20 atoms, 36 k-points, further k-points of its own for the field's response): 39 s on 16 vCPUs (Intel Xeon).", "phono3py and FourPhonon, phonon Boltzmann transport with three-phonon scattering and randomly sampled four-phonon processes, after a fit of force constants to given forces (20 atoms, 315 three-phonon q-points): 3.8 min on 16 vCPUs (AMD EPYC).", "Together these used 8.3 vCPU-hours."]}}